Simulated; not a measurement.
{"formula": "MgNiO2", "space_group": "I4_1/amd", "property": "magnetic ordering temperature, exchange couplings and magnons", "method": {"name": "r²SCAN linear response, with a classical Monte Carlo", "program": "The DFT code and UppASD 6.0.2"}, "notes": ["These values belong to the calculated collinear order, which may well not be the real one, and another order would have others.", "The spins are turned slightly, with all the electrons free to relax, and the energy is mapped on E = −Σ J e·e over pairs of unit vectors, so a positive J favours parallel spins.", "The response leaves out the U with which the crystal was relaxed.", "The model leaves out anisotropy, which can hold a collinear order against a small gain.", "The Curie–Weiss temperature is much rougher than an ordering temperature, and can have the wrong sign where couplings compete.", "A coupling's neighbours are the number of such pairs that an atom of its first site has, on average.", "With the same couplings, quantum spins S would have mean-field and Curie–Weiss temperatures (S + 1)/S times as large as these classical ones.", "The remaining notes are on the crystal's structure and ground state.", "In our tests on oxides of divalent Mn or Ni, the gap in r²SCAN with a U was mostly too narrow, by up to 1.8 eV.", "r²SCAN+U can choose the wrong magnetic order, or give one to a crystal that really has none."], "values": {"neel_temperature_K": 168, "mean_field_temperature_K": 435, "curie_weiss_temperature_K": -383, "model_keeps_the_order": false, "magnon_bandwidth_meV": null, "mean_spins_with_what_they_induce_μB": {"Ni": 1.89}, "chief_couplings": [{"pair": "Ni–Ni", "distance_Å": 2.96, "neighbours": 4, "spins": "half opposed", "J_meV": 2.9}, {"pair": "Ni–Ni", "distance_Å": 4.19, "neighbours": 4, "spins": "opposed", "J_meV": -27.9}, {"pair": "Ni–Ni", "distance_Å": 5.93, "neighbours": 4, "spins": "parallel", "J_meV": -0.6}]}, "structure": {"origin_choice": 2, "cell": {"a": 4.191, "c": 8.371}, "sites": [["Mg", "4a", 0, 0.75, 0.125], ["Ni", "4b", 0, 0.25, 0.375], ["O", "8e", 0, 0.25, 0.1244]], "relaxed_in": "r²SCAN+U (U = 2.4 eV on Ni)", "starting_structure": "a calculated one from the Alexandria database"}, "ground_state": {"method": "r²SCAN+U", "program": "dft", "energy_above_hull_meV_per_atom": 0, "magnetic_order": "antiferromagnetic"}, "notes_on_the_results": {"notes": ["In this calculation it is an insulator.", "All of one atom's couplings add up to: Ni +112 meV. In such a sum each counts as positive where it favours this order. The model fades them out between 7 and 14 Å, and each sum is of the faded ones, though the chief couplings are given whole. In the model, parallel spins lie 106 meV per spin above this order, with the structure held.", "Cooling periodic samples in UppASD finds nothing that counts as another order, but minimising the model's energy in our own scripts finds a coplanar state, such as a spiral, 0.08 meV per spin below this order. That gain is 0.1% of that state's energy. In that state the Ni–Ni pairs at 2.96 Å that are opposed in this order have a mean cosine of +0.03, and the Ni–Ni pairs at 2.96 Å that are parallel in this order have a mean cosine of +0.03.", "In a classical Monte Carlo (UppASD) a sample that wasn't shaped for the lower state orders at 168 K, against 435 K in mean field. That state isn't the collinear order that was calculated, but is nearly level with it and has no net moment either, so those temperatures are taken for the crystal's. In one direction its order has next to no stiffness, since its layers or chains are hardly coupled or since couplings cancel, and a lone layer or chain of such spins never quite orders. So the Monte Carlo's figure is only an estimate: the temperature at which the order spreads across the finite sample that was simulated, or across one of its layers. Whether and where the real crystal orders would depend on its anisotropy and on quantum fluctuations, which are left out.", "The response is on a k-mesh of 144 points, with a smearing of 0.05 eV.", "For Cr, Mn, Fe and Ni, r²SCAN's couplings are usually too strong (judging by Alaei et al., arXiv:2504.15764). Classical spins order too low, which partly hides that in the temperature."]}, "run_times": {"this_property": ["r²SCAN single point (16 atoms, 120 k-points, spin-polarised, light settings): 15 s on 4 vCPUs (AMD EPYC).", "r²SCAN single point with exchange couplings (16 atoms, 144 k-points, spin-polarised): 58 s on 16 vCPUs (Intel Xeon).", "UppASD, classical Heisenberg Monte Carlo temperature scan with the model's ground state and spin waves (4 spins and 604 couplings per cell, supercells of some thousands of spins): 6.7 min on 2 vCPUs (AMD EPYC).", "Together these used 30 vCPU-minutes."]}}